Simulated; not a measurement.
{"formula": "FePt", "space_group": "C2/m", "property": "band gap", "method": {"name": "HSE06, without phonons or spin–orbit coupling", "program": "dft", "known_error": "In our tests HSE06 closed several narrow gaps, of up to 0.3 eV, and an optical one of 0.75 eV. A zero can also be false where the real crystal has a lower symmetry."}, "notes": ["The remaining notes are on the crystal's structure and ground state.", "r²SCAN puts the magnetic metals Cr, Fe and Co too low in energy beside many of their compounds, so one that has been made can seem unstable, most of all where that element is among its competing phases.", "r²SCAN can give a metal moments that are too large, or that the real one lacks, and can choose the wrong order."], "caution": "The crystal's structure or ground state is in some doubt; see the notes after the results.", "structure": {"cell": {"a": 8.945, "b": 2.727, "c": 4.655, "beta": 99.57}, "sites": [["Fe", "4i", 0.123, 0, 0.3547], ["Pt", "4i", 0.3759, 0, 0.1531]], "relaxed_in": "r²SCAN", "starting_structure": "a calculated one from the Alexandria database"}, "values": {"band_gap_eV": 0.0}, "measured": ["Measured on PtFe (P4/mmm): band gap 0 eV (metallic, no gap)."], "ground_state": {"method": "r²SCAN", "program": "dft", "energy_above_hull_meV_per_atom": 63, "band_gap_eV": 0.0, "band_gap_with_spin_orbit_eV": 0.0, "magnetic_order": "ferromagnetic"}, "notes_on_the_results": {"notes": ["Neither spin has a gap at the Fermi level in HSE06.", "The remaining notes are on the crystal's structure and ground state.", "The crystal lies 63 meV per atom above another structure of this formula, a measured one (COD 1540807) in space group P4/mmm."]}, "run_times": {"this_property": ["HSE06 single point with band energies (4 atoms, 270 k-points, bands at 13 k-points, spin-polarised): 27 s on 16 vCPUs (AMD EPYC).", "HSE06 single point (4 atoms, 270 k-points, spin-polarised): 20 s on 16 vCPUs (AMD EPYC).", "Together these used 13 vCPU-minutes."]}}